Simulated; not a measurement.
{"formula": "KNaPdF6", "space_group": "P312", "property": "orbital make-up of the electronic states", "method": {"name": "r²SCAN, with Löwdin's projections of the states", "program": "our DFT code", "known_error": "In our tests on 61 crystals, our DFT code and VASP agreed within 0.05 eV on a centre and 1 point on a share nine times in ten, but another choice of orbitals often changes a share by 10 to 60% of itself, and typically moves a centre by 0.1 eV, or by 0.3 for an early metal's d and 0.7 for a metal's p."}, "notes": ["Our DFT code projects the states on free atoms' orbitals, made orthogonal by Löwdin's method, and our own script averages over energy, so counts and shares are approximate.", "A shell's centre is the mean energy of the middle 80% of its filled states, over all its element's atoms, and its marks are the means around their 10% and 90% points. Its count includes its share of the bonds, so a formally empty shell has one too.", "What a shell has below the lowest energy that is counted, as in the 2s bands of N, O and F, is left out, so its count can be short.", "Energies are from the valence-band top, and states are counted down to −12 eV, or −17 for K 3p. A shell may have gaps between its marks, so its centre is a mean and needn't be a level. Weight in a distant band can pull a mark far out, and the centre too.", "The shares of the highest filled and the lowest empty state are means over any states that are degenerate with them. Those within 0.3 eV can differ, since a flatter band nearby can outweigh that state.", "The rest of the states lies in shells that aren't named, such as most elements' outer s, or in no orbital, as between the atoms. Most metals' empty p shells aren't projected on, so their neighbours' counts and shares take in part of that weight.", "The remaining notes are on the crystal's structure and ground state.", "In our tests on compounds of Rh, Ir, Pd, Pt or Au with oxygen or a halogen, the gap in r²SCAN was typically 30 to 50% narrower than HSE06's, which may itself be too wide."], "structure": {"cell": {"a": 5.629, "c": 5.488}, "sites": [["K", "1a", 0, 0, 0], ["Na", "1d", "1/3", "2/3", 0.5], ["Pd", "1f", "2/3", "1/3", 0.5], ["F", "6l", 0.3895, 0.0487, 0.6978]], "relaxed_in": "r²SCAN", "starting_structure": "a calculated one from the Alexandria database"}, "values": {"filled_shells": {"K 3p": {"electrons_per_atom": 6.0, "centre_eV": -9.9, "lower_mark_eV": -9.9, "upper_mark_eV": -9.9}, "Pd 4d": {"electrons_per_atom": 7.5, "centre_eV": -3.14, "lower_mark_eV": -5.4, "upper_mark_eV": -0.1}, "F 2p": {"electrons_per_atom": 5.6, "centre_eV": -2.35, "lower_mark_eV": -4.6, "upper_mark_eV": -0.8}}, "shares_within_0.3_eV_of_the_valence_band_top_percent": {"F 2p": 52, "Pd 4d": 45, "the rest": 3}, "shares_within_0.3_eV_of_the_conduction_band_bottom_percent": {"Pd 4d": 50, "F 2p": 45, "the rest": 5}, "shares_of_the_highest_filled_state_percent": {"F 2p": 55, "Pd 4d": 44, "the rest": 2}, "shares_of_the_lowest_empty_state_percent": {"Pd 4d": 51, "F 2p": 43, "the rest": 6}}, "ground_state": {"method": "r²SCAN", "program": "our DFT code", "energy_above_hull_meV_per_atom": 20, "magnetic_order": "none"}, "notes_on_the_results": {"notes": ["The highest energy at which K 3p holds most of the states is −9.84 eV, and the next band begins 4.40 eV above that."]}, "run_times": {"this_property": ["Our DFT code, r²SCAN single point with density of states (9 atoms, 5×5×5 k-mesh, 1,440-point k-mesh for the density of states): 15 s on 16 vCPUs (Intel Xeon)."]}}